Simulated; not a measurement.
{"formula": "Cu3Nb(PO4)4", "space_group": "Pm", "property": "relaxed structure and formation energy", "method": {"name": "r²SCAN", "program": "dft", "known_error": "On oxides and halides in our tests, it missed measured formation enthalpies by 0.07 eV per atom and volumes by 1% on average. Its competing phases and elements may have used any of our builds. Put on one zero, their energies agreed within 0.13 meV per atom in nine of ten, but about one magnetic run in fifty ended in another state."}, "notes": ["A learned potential took the relaxation's first steps, and DFT finished it. No distortion of lower symmetry was looked for, except any that an order of spins or orbitals brings, so the crystal may be unstable against one.", "The hull is built from a list of measured and predicted phases of these elements, in the same method. Most of those were relaxed by a learned potential and then loosely by DFT, which in a few left the potential's cell as it was.", "In our tests the cohesive energies of 22 transition metals missed by 0.4 eV per atom on average, and a compound carries its elements' errors in proportion.", "The states at the Fermi level are averaged over about 0.1 eV.", "A label such as Cu1 counts that element's sites, in the structure's order.", "The formation energy is relative to fcc Cu, bcc Nb, black P (measured enthalpies usually start from red P or else from white P, which lies higher) and O₂ molecules.", "Our list of phases has no other structure of this formula, so none was compared.", "The relaxed crystal is itself among the listed phases, one from the Materials Project.", "Without a U, r²SCAN can turn an insulating oxide or halide with moments into a metal.", "r²SCAN can give a metal moments that are too large, or that the real one lacks, and can choose the wrong order."], "caution": "Some of these results are doubtful; see the notes after them.", "structure": {"cell": {"a": 5.089, "b": 6.046, "c": 9.878, "beta": 90.67}, "sites": [["Cu", "1a", 0, 0, 0], ["Cu", "1a", 0.2508, 0, 0.5017], ["Cu", "1b", 0.5049, 0.5, 0.8887], ["Nb", "1b", 0.8433, 0.5, 0.4101], ["P", "1a", 0.4479, 0, 0.8051], ["P", "1a", 0.8252, 0, 0.2937], ["P", "1b", 0.277, 0.5, 0.5952], ["P", "1b", 0.9589, 0.5, 0.0773], ["O", "1a", 0.1175, 0, 0.3247], ["O", "1a", 0.1502, 0, 0.8312], ["O", "1a", 0.4739, 0, 0.6493], ["O", "1a", 0.7639, 0, 0.1445], ["O", "1b", 0.2556, 0.5, 0.7445], ["O", "1b", 0.5606, 0.5, 0.5458], ["O", "1b", 0.6631, 0.5, 0.0623], ["O", "1b", 1.0028, 0.5, 0.2415], ["O", "2c", 0.1028, 0.2989, 0.0243], ["O", "2c", 0.115, 0.3109, 0.5226], ["O", "2c", 0.5926, 0.1991, 0.8673], ["O", "2c", 0.6933, 0.2065, 0.3639]], "relaxed_in": "r²SCAN", "before_relaxation": {"source": "a calculated one from the Alexandria database", "space_group": "Pm", "cell": {"a": 5.237, "b": 6.124, "c": 10.066, "beta": 91.42}, "sites": [["Cu", "1a", 0, 0, 0], ["Cu", "1a", 0.224, 0, 0.4981], ["Cu", "1b", 0.5034, 0.5, 0.8744], ["Nb", "1b", 0.8275, 0.5, 0.4013], ["P", "1a", 0.4293, 0, 0.7996], ["P", "1a", 0.8163, 0, 0.287], ["P", "1b", 0.2659, 0.5, 0.5828], ["P", "1b", 0.9467, 0.5, 0.07], ["O", "1a", 0.1026, 0, 0.3196], ["O", "1a", 0.1411, 0, 0.8306], ["O", "1a", 0.4443, 0, 0.6458], ["O", "1a", 0.7594, 0, 0.1383], ["O", "1b", 0.2578, 0.5, 0.7314], ["O", "1b", 0.5397, 0.5, 0.5304], ["O", "1b", 0.6573, 0.5, 0.0481], ["O", "1b", 0.9806, 0.5, 0.2327], ["O", "2c", 0.0923, 0.3005, 0.0205], ["O", "2c", 0.0987, 0.3121, 0.5145], ["O", "2c", 0.5793, 0.197, 0.8595], ["O", "2c", 0.6844, 0.2049, 0.3546]]}}, "values": {"formation_energy_eV_per_atom": -1.944, "energy_above_hull_meV_per_atom": 87, "cohesive_energy_eV_per_atom": 5.16, "band_gap_eV": 0.0, "states_at_fermi_level_per_eV_per_atom": 0.09, "unenhanced_sommerfeld_coefficient_mJ_per_K2_per_mol_of_atoms": 0.2, "density_g_per_cm3": 3.63, "volume_Å3_per_atom": 12.66, "magnetic_order": "ferrimagnetic", "kind_of_order_is_decided_in_this_method": false, "net_moment_μB_per_formula_unit": 0.0, "dimensions_of_bonding": 3, "is_polar": true, "nearest_neighbours_Å": {"P–O": 1.48, "Cu–O": 1.84, "Nb–O": 1.86}, "neighbours": {"Cu1 and Cu3": "4 O at 1.84 to 1.90 Å [CuO₄, with angles of 90 to 165°]", "Cu2": "4 O (1 at 1.84, 1 at 1.87 and 2 at 2.01 Å) [CuO₄, with angles of 89, 97, 138 and 163°]", "Nb": "6 O (1 at 1.86, 3 at 1.98 and 2 at 2.10 Å)", "P1, P2, P3 and P4": "4 O at 1.48 to 1.63 Å", "O1, O2, O3, O4, O5, O7, O9 and O11": "1 P at 1.48 to 1.55 Å and 1 Cu at 1.84 to 1.90 Å (P–O–Cu 120 to 137°)", "O6, O8 and O12": "1 P at 1.53 to 1.63 Å and 1 Nb at 1.86 to 1.98 Å (P–O–Nb 130 to 156°)", "O10": "1 P at 1.58 Å, 1 Cu at 2.01 Å and 1 Nb at 2.10 Å"}, "shortest_distances_of_other_pairs_Å": {"Cu–Nb": 3.77}, "lowest_mixture_of_other_formulas": [{"formula": "Cu2P2O7", "space_group": "C2/c", "share_of_atoms": 0.688, "formation_energy_eV_per_atom": -1.811, "structure_is_from": "the Materials Project"}, {"formula": "NbO(PO4)", "space_group": "P2_1/c", "share_of_atoms": 0.292, "formation_energy_eV_per_atom": -2.694, "structure_is_from": "the Materials Project"}, {"formula": "O2", "space_group": "C2/m", "share_of_atoms": 0.021, "formation_energy_eV_per_atom": -0.028, "structure_is_from": "the Materials Project"}], "energy_above_that_mixture_meV_per_atom": 87}, "notes_on_the_results": {"notes": ["Through their 4 O, Cu1 and Cu3 each share corners with 4 P. Through its 4 O, Cu2 shares corners with 2 Nb and 4 P. Through its 6 O, Nb shares an edge with 1 P, and corners with 2 Cu and 4 P. Through its 4 O, each P shares an edge with 0 to 1 Nb, and corners with 2 to 4 Cu and 0 to 2 Nb.", "The magnetic order is undecided, since the lowest states are too close to rank with confidence."]}, "run_times": {"relaxation_and_ground_state": ["The learned potential PET-MAD, first guess at the structure, which DFT may not use (24 atoms): 20 s on 4 vCPUs (AMD EPYC).", "r²SCAN single point, 20 runs: from 11 s (24 atoms, 96 k-points, light settings) to 2.1 min (48 atoms, 48 k-points, spin-polarised, light settings) on 16 vCPUs (AMD EPYC), summing to 13 min.", "r²SCAN relaxation, 6 runs (spin-polarised): from 62 s (24 atoms, 120 k-points, 8 steps) to 4.6 min (48 atoms, 144 k-points, 11 steps) on 16 vCPUs (AMD EPYC), summing to 13 min.", "r²SCAN single point with band energies, 2 runs (24 atoms, 288 k-points, spin-polarised): 65 s (bands at 27 k-points) and 1.9 min (bands at 225 k-points) on 16 vCPUs (AMD EPYC).", "Together these used 7.8 vCPU-hours."]}}